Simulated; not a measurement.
{"formula": "BeAl2O4", "space_group": "Pnma", "property": "relaxed structure and ground state", "method": {"name": "r²SCAN", "program": "VASP 6.6.1", "in_general": "The crystal is relaxed with density functional theory in VASP, a plane-wave PAW code, using r²SCAN, a meta-GGA functional, with spin. DFT starts from a learned potential's guess (PET-MAD or PET-OMat) where that lies near the starting structure, and from the starting structure too where the guess goes far. A few collinear magnetic orders are tried wherever a moment survives, and the relaxation keeps the starting symmetry unless such an order lowers it. All this is at 0 K, for perfectly ordered crystals, without zero-point energy, spin–orbit coupling, a Hubbard U or long-range dispersion forces. VASP gives the energies, forces and stresses, and our own optimiser moves the atoms and the cell, with the stress corrected for the finite cutoff."}, "values": {"volume_Å3_per_atom": 8.12, "density_g_per_cm3": 3.71, "formation_energy_eV_per_atom": -3.243, "cohesive_energy_eV_per_atom": 6.42, "band_gap_eV": 7.38, "least_direct_gap_eV": 7.38, "magnetic_order": "none"}, "structure": {"cell": {"a": 9.399, "b": 5.47, "c": 4.422}, "sites": [["Be", "4c", 0.0928, 0.25, 0.4336], ["Al", "4a", 0, 0, 0], ["Al", "4c", 0.2725, 0.25, 0.995], ["O", "4c", 0.0903, 0.25, 0.787], ["O", "4c", 0.4331, 0.25, 0.2415], ["O", "8d", 0.1633, 0.0155, 0.2565]], "relaxed_in": "r²SCAN", "starting_structure": "a measured one from the Crystallography Open Database", "before_relaxation": {"space_group": "Pnma", "cell": {"a": 9.396, "b": 5.471, "c": 4.424}, "sites": [["Be", "4c", 0.0929, 0.25, 0.4333], ["Al", "4a", 0, 0, 0], ["Al", "4c", 0.2731, 0.25, 0.9949], ["O", "4c", 0.0901, 0.25, 0.7874], ["O", "4c", 0.433, 0.25, 0.2422], ["O", "8d", 0.1631, 0.0154, 0.2568]]}}, "measured": ["Measured at 298 K: a = 9.396 Å, b = 5.471 Å and c = 4.424 Å (Hazen and Finger, Physics and Chemistry of Minerals, 1987; COD 9005861). The relaxed volume is the same. In the measured cell, the relaxed fractional coordinates put every atom within 0.01 Å of its measured place."], "notes_on_the_results": {"notes": ["Relaxed BeAl₂O₄: space group Pnma, 28 atoms in the primitive cell, 8.12 Å³ per atom, 3.71 g/cm³", "Neighbours: Be has 4 O (1 at 1.56, 2 at 1.64 and 1 at 1.69 Å) [BeO₄ tetrahedron, angles 98 to 119°]. Al1 has 6 O (2 at 1.86, 2 at 1.89 and 2 at 1.91 Å) [AlO₆ octahedron, angles 83 to 97°]. Al2 has 6 O at 1.86 to 2.01 Å [AlO₆ octahedron, angles 79 to 100°]. O1 has 1 Be at 1.56 Å and 3 Al (2 at 1.86 and 1 at 1.94 Å). O2 has 1 Be at 1.69 Å and 3 Al (1 at 1.86 and 2 at 1.89 Å). O3 has 1 Be at 1.64 Å and 3 Al (1 at 1.89, 1 at 1.91 and 1 at 2.01 Å). The shortest Be–Al distance is 2.51 Å, Al–Al 2.73 Å and Be–Be 3.30 Å.", "Formation energy: −3.243 eV per atom, from hcp Be (space group P6_3/mmc), fcc Al (space group Fm-3m) and O₂ molecules.", "Cohesive energy: 6.42 eV per atom, from free atoms. The elements' own are Be 3.80, Al 3.60, O 2.81.", "Magnetism: no moments survive from a start with parallel spins.", "Band gap (r²SCAN): 7.38 eV, direct, at Γ."]}, "run_times": {"this_calculation": ["VASP, r²SCAN single point, 2 runs (28 atoms): 4.7 min (24 k-points, spin-polarised, light settings) and 4.9 min (80 k-points) on 4 vCPUs (Intel Xeon).", "The learned potential PET-OMat, finite-difference Hessian to precondition DFT's relaxation (28 atoms): 14 s on 4 vCPUs (AMD EPYC).", "VASP, r²SCAN relaxation (28 atoms, 24 k-points, 2 steps): 2.1 min on 16 vCPUs (AMD EPYC).", "VASP, r²SCAN single point with band energies (28 atoms, 48 k-points, bands at 90 k-points): 4.6 min on 16 vCPUs (AMD EPYC).", "Together these used 2.4 vCPU-hours."]}}